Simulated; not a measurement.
{"formula": "SnICl", "space_group": "Pnma", "property": "large polarons", "method": {"name": "r²SCAN+rVV10, by Fröhlich's model and Feynman's solution of it, from the band masses, the Born charges and the vibrations at Γ, with the response to a field in r²SCAN", "program": "dft", "known_error": "In our tests on six simple semiconductors and halides, the electrons' coupling lay within 20% of the value that follows from measurements in five (listed by Devreese, arXiv:cond-mat/0004497) and was half of it in CuCl (whose measured phonon we took from memory), and holes, edges of d or f bands and compounds of Pb, Bi or Po weren't tested."}, "notes": ["Spin–orbit coupling is left out. Where an edge is made of the levels of Sn or I, other than s levels, it can change that carrier's mass severalfold, and the other values change with the mass.", "Masses are in electron masses, at the polar phonons' energy from each band edge, and α is the Fröhlich coupling. The model leaves out short-range forces, which can trap a carrier whatever its α.", "Here k is in the reciprocal vectors of the cell that is given.", "The remaining notes are on the crystal's structure and ground state.", "The gap of a halide in r²SCAN+rVV10 is typically 25 to 35% too narrow, by our tests.", "With spin–orbit coupling a gap in r²SCAN+rVV10 is usually too narrow, so it needn't be nearer the real one than the gap without."], "values": {"electron_frohlich_coupling": 3.21, "electron_polaron_binding_meV": 57, "electron_polaron_mass_m_e": 1.4, "hole_frohlich_coupling": null, "hole_polaron_binding_meV": null, "hole_polaron_mass_m_e": null, "mean_longitudinal_polar_phonon_meV": 17}, "structure": {"cell": {"a": 8.525, "b": 4.384, "c": 10.139}, "sites": [["Sn", "4c", 0.1422, 0.25, 0.1489], ["I", "4c", 0.4901, 0.25, 0.83], ["Cl", "4c", 0.357, 0.25, 0.4466]], "relaxed_in": "r²SCAN+rVV10", "starting_structure": "a calculated one from the Materials Project"}, "ground_state": {"method": "r²SCAN+rVV10", "program": "dft", "energy_above_hull_meV_per_atom": 0, "magnetic_order": "none"}, "notes_on_the_results": {"notes": ["ε∞ is 6.04 and ε₀ is 39.2, and 1/ε∞ − 1/ε₀, as a mean over directions, is 0.132. The longitudinal polar modes that screen most lie between 9 and 30 meV. One mean stands for them only roughly.", "Electrons, at a point near k = (0.08, 0, 0.45): the conductivity mass is 0.51, and α uses ⟨√m⟩² = 0.72, over 2 bands. Summed over the polar modes, α is 3.21, and with a mean phonon of 17 meV the length √(ħ/2mω) is 17.6 Å. The polaron is bound by 57.1 meV, and its mass is 1.4. With the band's anisotropy, the coupling adds to the polaron's mass, to first order, as α = 4.56 would in a round band. The bands' mixing, which is left out, would make the polaron heavier. By direction and band, the masses run from about 0.23 to 3.8 or more, so one mass stands for them only roughly.", "Holes, at the zone-boundary point k = (0, 0.5, 0.5): the conductivity mass is 0.66, and α uses ⟨√m⟩² = 0.67, over 2 bands. Summed over the polar modes, α is 3.10, and with a mean phonon of 17 meV the length √(ħ/2mω) is 18.1 Å. The polaron is bound by 56.5 meV, and its mass is 1.3. The bands' mixing, which is left out, would make the polaron heavier. The band is no ellipsoid, and by a rough estimate its warping could change the polaron's mass by a tenth to a fifth. None of these numbers for the holes counts as a value, since in r²SCAN+rVV10 another valley at a point near k = (0.24, 0, 0.4), or a flat stretch of the band, lies within 0.05 eV of their edge, and the model leaves that out.", "Each band within 0.12 eV of an edge is calculated out to 0.4 Å⁻¹ from it, and interpolated smoothly between the calculated directions. The conductivity mass is from the carriers' mean squared speed in those bands, by Boltzmann's weights. Their kT is set to two fifths of the phonons' energy, so that a parabolic band's current would be carried at that energy.", "For the coupling and the range of masses, a band is taken as a parabola in each direction, which understates α and the polaron's mass where it flattens further out. Where it doesn't reach the phonons' energy, the parabola is fitted where it comes nearest to that, and is rough. In the coupling, a split-off band counts by its Boltzmann factor at 300 K, or is left out if it's over 0.04 eV away and flat in some direction. A polaron's mass is the conductivity mass times the factor that Feynman's whole solution gives for the ellipsoid that best fits its band."]}, "run_times": {"this_property": ["r²SCAN+rVV10 finite-difference Γ-point phonons with their ground state (12 atoms, 40 k-points): 38 s on 16 vCPUs (AMD EPYC).", "r²SCAN DFPT permittivity and Born charges with their ground state (12 atoms, 40 k-points, further k-points of its own for the field's response): 27 s on 16 vCPUs (AMD EPYC).", "r²SCAN+rVV10 single point with band energies, 2 runs (12 atoms, 36 k-points): 7 s (bands at 56 k-points) and 16 s (bands at 197 k-points) on 16 vCPUs.", "r²SCAN+rVV10 single point with band energies, 5 runs (12 atoms, 36 k-points): from 8 s (bands at 1 k-point) to 18 s (bands at 20 k-points) on 4 vCPUs, summing to 61 s.", "Together these used 28 vCPU-minutes."]}}